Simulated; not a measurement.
{"formula": "Y5Ru2In2", "space_group": "Cmce", "property": "plasma frequency and Fermi velocity", "method": {"name": "r²SCAN", "program": "The DFT code and BoltzTraP2 26.3.1", "known_error": "In our tests on 28 metals, its plasma frequencies missed the measured ones by 13% in the median and were mostly too high, most of all in the magnets Fe and FeSn, at 1.7 and 2.6 times the measured."}, "notes": ["BoltzTraP2 interpolated the bands from 1428 irreducible k-points. The sums over the Fermi surface are at 300 K, without spin–orbit coupling. The plasma frequency is Drude's, unscreened. All electrons are taken to have one mean free path λ, which isn't calculated. Correlations that make electrons heavier are left out."], "values": {"plasma_frequency_eV": 2.21, "rms_fermi_velocity_1e5_m_per_s": 2.54, "resistivity_times_mean_free_path_1e-16_ohm_m2": 29.8, "lowest_plasma_frequency_eV": 1.48, "highest_plasma_frequency_eV": 2.61, "resistivity_times_mean_free_path_along_best_axis_1e-16_ohm_m2": 23.7, "resistivity_times_mean_free_path_along_worst_axis_1e-16_ohm_m2": 58.7}, "structure": {"cell": {"a": 16.473, "b": 7.459, "c": 7.531}, "sites": [["Y", "4a", 0, 0, 0], ["Y", "16g", 0.12, 0.1847, 0.3178], ["Ru", "8f", 0, 0.1135, 0.6183], ["In", "8d", 0.2255, 0, 0]], "relaxed_in": "r²SCAN", "starting_structure": "a calculated one from the Alexandria database"}, "ground_state": {"method": "r²SCAN", "program": "dft", "energy_above_hull_meV_per_atom": 86, "magnetic_order": "none"}, "notes_on_the_results": {"notes": ["The plasma frequency is 2.61 eV along c, 2.39 along b and 1.48 along a, with a root mean square of 2.21. On their own k-mesh, these sums have 0.75 states per eV and atom at the Fermi level.", "The resistivity times λ is 23.7 × 10⁻¹⁶ Ω m² along b, 24.1 along c and 58.7 along a, with a harmonic mean of 29.8."]}, "run_times": {"this_property": ["r²SCAN single point with band energies, 10 runs (18 atoms, 120 k-points): from 28 s (bands at 40 k-points) to 2.4 min (bands at 714 k-points) on 16 vCPUs, summing to 14 min.", "BoltzTraP2, band interpolation and Boltzmann transport, 5 runs (18 atoms, 12 bands): from 3 s (40 irreducible k-points) to 17 s (1,428 irreducible k-points) on 4 vCPUs (Intel Xeon), summing to 33 s.", "Together these used 3.8 vCPU-hours."]}}